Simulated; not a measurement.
{"formula": "Ag6TaNbS8", "space_group": "P-4m2", "property": "relaxed structure and formation energy", "method": {"name": "r²SCAN+rVV10", "program": "dft", "known_error": "On compounds with a large volume per atom in our tests, it missed measured formation enthalpies by 0.06 eV per atom and volumes by 1.7% on average. Its competing phases and elements may have used one too. Put on one zero, their energies agreed within 0.13 meV per atom in nine of ten, but about one magnetic run in fifty ended in another state."}, "notes": ["A learned potential took the relaxation's first steps, and DFT finished it. No distortion of lower symmetry was looked for, except any that an order of spins or orbitals brings, so the crystal may be unstable against one.", "The values with spin–orbit coupling rest on a further run, with no atom moved. All the others leave it out.", "The hull is built from a list of measured and predicted phases of these elements, in the same method. Most of those were relaxed by a learned potential and then loosely by DFT, which in a few left the potential's cell as it was.", "In our tests the cohesive energies of 22 transition metals missed by 0.4 eV per atom on average, and a compound carries its elements' errors in proportion.", "A label such as Ag1 counts that element's sites, in the structure's order.", "The formation energy is relative to fcc Ag, bcc Ta, bcc Nb and orthorhombic S₈.", "Our list of phases has no other structure of this formula, so none was compared.", "r²SCAN+rVV10 puts Cu's and Ag's filled d levels too high, so such a compound's gap is typically 0.6 to 1.1 eV too narrow, and can close."], "caution": "Some of these results are doubtful; see the notes after them.", "structure": {"cell": {"a": 8.489, "c": 6}, "sites": [["Ag", "1a", 0, 0, 0], ["Ag", "1b", 0.5, 0.5, 0], ["Ag", "4i", 0.2488, 0.2488, 0.5], ["Ta", "1c", 0.5, 0.5, 0.5], ["Nb", "1d", 0, 0, 0.5], ["S", "4j", 0.2253, 0, 0.2743], ["S", "4k", 0.2756, 0.5, 0.2762]], "relaxed_in": "r²SCAN+rVV10", "before_relaxation": {"source": "a guess, made by putting other elements into another crystal's structure, and relaxing or resizing it with learned potentials", "space_group": "P-4m2", "cell": {"a": 8.615, "c": 6.092}, "sites": [["Ag", "1a", 0, 0, 0], ["Ag", "1b", 0.5, 0.5, 0], ["Ag", "4i", 0.2491, 0.2491, 0.5], ["Ta", "1c", 0.5, 0.5, 0.5], ["Nb", "1d", 0, 0, 0.5], ["S", "4j", 0.2207, 0, 0.2781], ["S", "4k", 0.2795, 0.5, 0.2804]]}}, "values": {"formation_energy_eV_per_atom": -0.511, "energy_above_hull_meV_per_atom": 37, "cohesive_energy_eV_per_atom": 4.18, "band_gap_eV": 1.89, "density_g_per_cm3": 4.52, "volume_Å3_per_atom": 27.02, "magnetic_order": "none", "formation_energy_with_spin_orbit_eV_per_atom": -0.509, "band_gap_with_spin_orbit_eV": 1.84, "dimensions_of_bonding": 3, "is_polar": false, "nearest_neighbours_Å": {"Ta–S": 2.33, "Nb–S": 2.34, "Ag–S": 2.52}, "neighbours": {"Ag1": "4 S at 2.52 Å and 2 Nb at 3.00 Å [AgS₄ tetrahedron, angles 99 to 115°]", "Ag2": "4 S at 2.52 Å and 2 Ta at 3.00 Å [AgS₄ tetrahedron, angles 98 to 116°]", "Ag3": "4 S (2 at 2.52 and 2 at 2.53 Å), 1 Nb at 2.99 Å and 1 Ta at 3.02 Å [AgS₄ tetrahedron, angles 98 to 115°]", "Ta": "4 S at 2.33 Å and 6 Ag (2 at 3.00 and 4 at 3.02 Å) [TaS₄ tetrahedron]", "Nb": "4 S at 2.34 Å and 6 Ag (4 at 2.99 and 2 at 3.00 Å) [NbS₄ tetrahedron]", "S1": "1 Nb at 2.34 Å and 3 Ag at 2.52 Å", "S2": "1 Ta at 2.33 Å and 3 Ag (1 at 2.52 and 2 at 2.53 Å)"}, "lowest_mixture_of_other_formulas": [{"formula": "Ag2S", "space_group": "P2_1/c", "share_of_atoms": 0.375, "formation_energy_eV_per_atom": -0.107, "structure_is_from": "the Materials Project"}, {"formula": "AgNbS3", "space_group": "Cmcm", "share_of_atoms": 0.312, "formation_energy_eV_per_atom": -0.812, "structure_is_by_analogy": true}, {"formula": "AgTaS3", "space_group": "Cmcm", "share_of_atoms": 0.312, "formation_energy_eV_per_atom": -0.815, "structure_is_from": "the Materials Project"}], "energy_above_that_mixture_meV_per_atom": 37}, "notes_on_the_results": {"notes": ["Through its 4 S, Ag1 shares edges with 2 Nb, and corners with 8 Ag (Ag–S–Ag 114°). Through its 4 S, Ag2 shares edges with 2 Ta, and corners with 8 Ag (Ag–S–Ag 115°). Through its 4 S, Ag3 shares edges with 1 Ta and 1 Nb, and corners with 8 Ag (Ag–S–Ag 114 to 115°). Through its 4 S, Ta shares edges with 6 Ag. Through its 4 S, Nb shares edges with 6 Ag.", "The relaxed crystal is itself among the listed phases, one built by analogy with a form of Cu₆TaNbS₈.", "No moments survive from a start with parallel spins.", "Whether the band gap is direct is left open, since the calculated cell is nearly 8 copies of a smaller one, whose bands it folds together."]}, "run_times": {"relaxation_and_ground_state": ["The learned potential PET-MAD, first guess at the structure, which DFT may not use (16 atoms): 13 s on 4 vCPUs (AMD EPYC).", "r²SCAN+rVV10 single point, 3 runs (16 atoms): from 10 s (16 k-points) to 28 s (90 k-points) on 4 vCPUs (AMD EPYC), summing to 66 s.", "r²SCAN+rVV10 relaxation (16 atoms, 24 k-points, 5 steps): 30 s on 4 vCPUs (AMD EPYC).", "r²SCAN+rVV10 single point with band energies, 3 runs (16 atoms, 24 k-points): from 12 s (bands at 21 k-points) to 25 s (bands at 60 k-points) on 16 vCPUs (AMD EPYC), summing to 55 s.", "r²SCAN+rVV10+SOC single point with band energies (16 atoms, 16 k-points, bands at 9 k-points): 31 s on 16 vCPUs (AMD EPYC).", "Together these used 30 vCPU-minutes."]}}